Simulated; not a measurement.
{"material": "amorphous Sb₃₈Ge₂₅Te₃₇", "nominal_atomic_percent": {"Ge": 25.0, "Sb": 38.0, "Te": 37.0}, "how_its_cells_were_made": "A learned potential (a NEP) cooled 6 melts of about 100 atoms (starting temperature 1200 K) at 0.7 K/ps, under 0.3 GPa, and another, PET-MAD, annealed them. VASP, in r²SCAN+rVV10 without spin, then relaxed each glass's atoms and volume at 0 K. The melts were cooled under a load, which was chosen to bring six trial glasses near their measured densities. So fast a quench leaves more disorder than a real glass has, and the composition may really crystallise or unmix.", "cell": "Number 1 of 6. One cell's values scatter about the glass's.", "atoms_in_the_cell": {"Ge": 25, "Sb": 38, "Te": 37}, "structure": {"method": "A learned potential's quench, last relaxed in r²SCAN+rVV10 by our DFT code.", "cubic_cell_side_angstrom": 14.661, "positions_angstrom": {"Ge": [[12.61, 8.26, 4.23], [13.3, 3.02, 11.91], [13.8, 3.78, 1.42], [0.29, 10.37, 7.08], [4.98, 7.71, 9.86], [5.73, 3.26, 2.41], [4.02, 0.87, 3.16], [3.86, 8.92, 5.82], [13.03, 0.8, 12.92], [1.12, 9.55, 0.4], [1.64, 9.64, 5.03], [5.22, 10.18, 10.5], [12.01, 5.01, 12.68], [5.08, 10.88, 6.59], [4.44, 11.76, 8.76], [5.3, 4.48, 12.61], [0.8, 0.52, 13.43], [5.62, 1.04, 14.32], [11.96, 9.81, 13.4], [9.61, 4.45, 11.9], [9.51, 10.15, 8.58], [10.18, 8.14, 10.36], [3.57, 7.36, 7.74], [5.47, 12.66, 4.98], [0.34, 7.65, 4.46]], "Sb": [[9.53, 7.19, 6.34], [10.98, 13.91, 12.12], [10.82, 0.58, 5.79], [0.1, 6.12, 6.63], [5.6, 14.18, 8.89], [11.98, 10.29, 2.63], [8.12, 9.82, 4.14], [10.66, 6.45, 3.72], [1.84, 11.12, 2.79], [13.45, 8.21, 0.29], [4.31, 10.95, 12.87], [0.91, 0.11, 1.43], [6.65, 11.86, 2.69], [5.9, 8.89, 14.14], [13.45, 1.09, 4.57], [6.6, 2.01, 5.3], [7.92, 13.62, 10.64], [11.38, 12.21, 14.43], [1.21, 5.97, 2.57], [5.44, 7.87, 3.95], [10.55, 11.41, 4.9], [8.2, 10.65, 13.69], [12.37, 12.59, 9.9], [7.23, 14.04, 6.47], [0.63, 11.98, 11.43], [9.42, 2.96, 1.26], [8.89, 3.62, 9.38], [2.74, 4.9, 6.84], [2.96, 13.55, 4.72], [0.71, 2.15, 6.53], [13.24, 3.21, 9.26], [10.75, 4.84, 7.49], [7.85, 10.76, 10.8], [13.88, 12.41, 3.16], [1.86, 9.54, 12.42], [2.49, 2.06, 10.21], [4.66, 9.85, 1.94], [7.54, 5.96, 12.86]], "Te": [[2.64, 13.91, 12.04], [3.73, 5.49, 3.85], [7.37, 6.62, 9.95], [9.95, 8.11, 13.17], [6.98, 5.69, 5.58], [9.04, 2.23, 13.18], [10.8, 1.55, 9.36], [7.2, 9.53, 7.33], [4.09, 3.58, 0.16], [9.23, 8.31, 2.01], [5.31, 2.42, 10.99], [2.67, 7.34, 0.63], [12.06, 6.25, 9.6], [9.99, 12.76, 8.23], [12.62, 9.85, 10.8], [11.51, 5.07, 0.62], [10.19, 13.82, 3.41], [3.73, 6.47, 11.86], [6.14, 3.83, 7.48], [7.2, 0.94, 1.9], [6.79, 13.33, 13.29], [1.25, 3.09, 12.67], [14.04, 6.76, 12.6], [1.81, 2.42, 2.82], [14.22, 12.25, 14.35], [14.49, 0.67, 8.84], [1.14, 8.08, 8.59], [7.56, 5.07, 1.39], [3.26, 0.94, 6.73], [3.84, 13.97, 0.96], [12.71, 1.19, 0.87], [13.06, 3.97, 4.05], [13.68, 12.82, 5.93], [1.56, 4.63, 9.49], [1.84, 12.18, 8.57], [9.33, 2.89, 5.04], [12.05, 8.96, 6.72]]}}, "density": {"method": "The volume that VASP's r²SCAN+rVV10 gave after the learned potential's quench.", "known_error": "It was about 4% under the measured density in 32 chalcogenide glasses and films.", "g_per_cm3": 5.88}, "thermal_conductivity": {"method": "Calculated by the harmonic theory of Allen and Feldman, in r²SCAN+rVV10 without spin, by our plane-wave PAW DFT code. That relaxed the cell's atoms again at its volume, to 0.003 eV/Å, and found its force constants by perturbation theory, at 300 eV and Γ. They were interpolated to 4×4×4 wavevectors. The long-ranged forces of the Born charges are left out in this cell, where the filled and empty levels at that k-point, which may be a defect's, lie within 0.5 eV, and the levels there are smeared by 0.05 eV. A mode's diffusivity sums its couplings to the others by the heat flux, and we gave that sum's delta function a Gaussian's standard deviation of 0.3 meV, which is four spacings of the lower half of the modes. The modes have Bose–Einstein statistics, and the structure is frozen at every temperature. Anharmonicity, the long free paths of sound waves, any electrons' heat and a film's interfaces are left out.", "known_error": "It usually reads low, and it failed its check on changes. For about 35 chalcogenide glasses and films at room temperature, it gave a median of about 0.75 of the measured value, and 0.6 to 1.15 for eight in ten. Most bulk selenides read about 0.7, as did Ge₂Sb₂Te₅, the best-measured film, while one laboratory's films and two Te-rich glasses mostly read high. It followed the changes among bulk Ge–Ga–Se glasses, but among like tellurides it did worse than assuming none. Other temperatures are unchecked, and many such glasses soften or crystallise below 600 K.", "at_300_k_w_per_m_k": 0.174, "along_x_y_and_z_at_300_k_w_per_m_k": [0.177, 0.177, 0.168], "by_temperature_w_per_m_k": {"100 K": 0.163, "150 K": 0.169, "200 K": 0.172, "250 K": 0.173, "300 K": 0.174, "400 K": 0.175, "500 K": 0.175, "600 K": 0.175}}, "run_times": ["r²SCAN+rVV10 relaxation, perturbation theory and Allen–Feldman sums in our DFT code (100 atoms): 951 s on 16 vCPUs (AMD EPYC)."]}